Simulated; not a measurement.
{"formula": "Ba6N2Te3", "space_group": "R-3c", "property": "refractive index and optical absorption", "method": {"name": "r²SCAN+rVV10 by independent particles, moved to HSE06's gap, without excitons, local fields, phonons or spin–orbit coupling", "program": "dft", "known_error": "In our tests on 54 crystals with direct gaps over 1.2 eV, it missed the refractive index measured below the gap by 3% on average, while Abbe numbers were about a quarter too high, and absorption near the edge was often only half the measured."}, "notes": ["If p, d or f levels of Te form a band edge, spin–orbit coupling mixes them, which can brighten a weak or forbidden transition, though not one that parity forbids.", "The onsets share the error of HSE06's gap. In our tests on 150 semiconductors to which it gave 1 to 4 eV, HSE06 missed the measured gap by 0.3 eV on average, and was up to about 1 eV too narrow in ionic ones.", "The remaining notes are on the crystal's structure and ground state.", "The gap in r²SCAN+rVV10 is typically 20 to 30% too narrow, by our tests."], "caution": "Some of these results are doubtful; see the notes after them.", "structure": {"cell": {"a": 13.337, "c": 14.47}, "sites": [["Ba", "36f", 0.0311, 0.1681, 0.3788], ["N", "6a", 0, 0, 0.25], ["N", "6b", 0, 0, 0], ["Te", "18e", 0.3894, 0, 0.25]], "relaxed_in": "r²SCAN+rVV10", "starting_structure": "a guess, made by putting other elements into another crystal's structure, and relaxing or resizing it with learned potentials"}, "values": {"refractive_index_at_long_wavelengths": 2.45, "electronic_permittivity": 6.0, "refractive_index_at_589_nm": 2.7, "birefringence_at_long_wavelengths": 0.003, "birefringence_at_589_nm": 0.001, "abbe_number": null, "onset_of_direct_absorption_at_1_per_μm_eV": 2.59, "onset_above_band_gap_eV": 0.18, "onset_of_direct_absorption_at_10_per_μm_eV": 2.86, "direct_absorption_at_589_nm_per_μm": 0, "efficiency_of_an_ideal_solar_cell_0.5_μm_thick_by_direct_absorption_percent": 10.3}, "ground_state": {"method": "r²SCAN+rVV10", "program": "dft", "energy_above_hull_meV_per_atom": 0, "magnetic_order": "none"}, "notes_on_the_results": {"notes": ["Every transition is moved up by 0.58 eV, which makes the least direct gap 2.45 eV, as in HSE06. The band gap in HSE06 is 2.41 eV, and without phonons nothing is absorbed between the two.", "The transition across r²SCAN+rVV10's least direct gap, at Γ, is weak: its Kane energy 2|p|²/m is 0.02 eV, as a mean over polarisations (0.03 across c and 0.00 along c). That is summed over the 2 transitions within about 0.03 eV of the lowest. The first transition at that point whose mean Kane energy is 1 eV or more lies 0.15 eV higher.", "Up to 9 eV, the mean ε₂, smoothed, has peaks of 7.3 at 4.5 eV and 8.9 at 5.9 eV.", "The mean index rises by 0.3459 from 656 to 486 nm, for an Abbe number of 4.9, which doesn't count, since the crystal absorbs at or near those wavelengths.", "Sunlight (AM1.5G) offers 7.4 mA/cm² above the band gap of 2.41 eV, of which a film 500 nm thick on a mirror, with no reflection at its front, absorbs 5.3. With only the radiative loss of a perfect absorber with that gap, a film's efficiency would be 10.3%.", "Spin–orbit coupling, which is left out, narrows the least direct gap by 0.10 eV, and may move the onsets by as much."]}, "run_times": {"this_property": ["HSE06 single point with band energies (22 atoms, 3×3×3 k-mesh, bands at 3 k-points): 45 s on 32 vCPUs (AMD EPYC).", "r²SCAN+rVV10 single point with independent-particle optics (22 atoms, 3×3×3 k-mesh, 187 empty bands): 12 min on 16 vCPUs (AMD EPYC).", "r²SCAN+rVV10 single point with independent-particle optics (22 atoms, 3×3×3 k-mesh, 1 k-point for the optics, 104 empty bands): 60 s on 4 vCPUs (AMD EPYC).", "Together these used 3.7 vCPU-hours."]}}